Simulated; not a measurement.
{"formula": "TiO(IO3)2", "space_group": "Cmc2_1", "property": "band gap under pressure", "method": {"name": "r²SCAN+rVV10, from cells of slightly less and more volume with the shape and atoms relaxed, at 0 K", "program": "dft", "known_error": "In our tests of r²SCAN on nine mostly stiff crystals without moments, the gap's dE/d ln V was on average 1.0 eV from the measured one and its dE/dP 7 meV per GPa, though a soft crystal's error per GPa can be many times that."}, "notes": ["Its molecules, chains or layers are only weakly bound to one another, so the modulus, and any slope per GPa, is rough.", "The slopes leave out spin–orbit coupling, which can change them.", "The remaining notes are on the crystal's structure and ground state.", "The gap in r²SCAN+rVV10 is typically 20 to 30% too narrow, by our tests."], "structure": {"cell": {"a": 10.173, "b": 8.062, "c": 7.186}, "sites": [["Ti", "4a", 0, 0.0054, 0], ["I", "8b", 0.2416, 0.3062, 0.2344], ["O", "4a", 0, 0.0752, 0.2328], ["O", "8b", 0.1369, 0.1678, 0.5429], ["O", "8b", 0.1378, 0.1701, 0.9266], ["O", "8b", 0.1695, 0.4918, 0.7356]], "relaxed_in": "r²SCAN+rVV10", "starting_structure": "a calculated one from the Materials Project"}, "values": {"gap_slope_with_pressure_meV_per_GPa": -73.4, "gap_slope_with_log_volume_eV": 2.82, "least_direct_gap_slope_with_log_volume_eV": 1.72, "hydrostatic_bulk_modulus_GPa": 38.4}, "ground_state": {"method": "r²SCAN+rVV10", "program": "dft", "energy_above_hull_meV_per_atom": 8, "band_gap_eV": 2.82, "band_gap_with_spin_orbit_eV": 2.77, "magnetic_order": "none"}, "notes_on_the_results": {"notes": ["With 2% less and more volume (steps of 0.02 in ln V), and the shape and atoms relaxed, the pressure changes by +0.84 and −0.70 GPa, which is a bulk modulus of 38.4 GPa. Each 1% of volume changes a by 0.28%, b by 0.50% and c by 0.21%.", "The r²SCAN+rVV10 gap changes by −60 meV when squeezed and by +53 meV when stretched, so dE/d ln V is 2.82 eV and dE/dP is −73.4 meV per GPa.", "The least direct gap changes by −36 meV when squeezed and by +33 meV when stretched, so its dE/d ln V is 1.72 eV and its dE/dP is −44.7 meV per GPa."]}, "run_times": {"this_property": ["r²SCAN+rVV10 relaxation in a fixed cell, 6 runs (20 atoms, 144 k-points): from 17 s (2 steps) to 36 s (6 steps) on 16 vCPUs (AMD EPYC), summing to 2.8 min.", "r²SCAN+rVV10 single point with band energies, 3 runs (20 atoms, 36 k-points, bands at 36 k-points): 7 to 10 s each on 16 vCPUs (AMD EPYC), summing to 27 s.", "Together these used 52 vCPU-minutes."]}}